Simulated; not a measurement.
{"formula": "ErPdSb", "space_group": "F-43m", "property": "relaxed structure and ground state", "method": {"name": "LAK", "program": "VASP 6.6.1", "in_general": "The crystal is relaxed with density functional theory in VASP, a plane-wave PAW code, using LAK, a meta-GGA functional, with spin. DFT starts from a learned potential's guess (PET-MAD or PET-OMat) where that lies near the starting structure, and from the starting structure too where the guess goes far. A few collinear magnetic orders are tried wherever a moment survives, and the relaxation keeps the starting symmetry unless such an order lowers it. All this is at 0 K, for perfectly ordered crystals, without zero-point energy, spin–orbit coupling, a Hubbard U or long-range dispersion forces. VASP gives the energies, forces and stresses, and our own optimiser moves the atoms and the cell, with the stress corrected for the finite cutoff.", "caveats": ["Holding 4f in the core can leave false steps in formation energy against La and Lu, which keep it in the valence. We haven't measured them in LAK. A frozen 4f shell overstates the lanthanides' contraction. In our r²SCAN tests against measured cells, insulators' volumes were typically 2% too large with Pr or Nd and 1 to 2% too small with Dy to Tm, against 0.5% too large with Y, La or Lu.", "Our PAW files hold the 4f electrons of Er in the core, as those of a trivalent ion, so its 4f moments and levels are left out unless a method treats that shell by name."]}, "notes": ["Er is calculated as trivalent, with its 4f electrons held in the core, so their moment and levels are left out.", "Holding 4f in the core can leave false steps in formation energy against La and Lu, which keep it in the valence. We haven't measured them in LAK. A frozen 4f shell overstates the lanthanides' contraction. In our r²SCAN tests against measured cells, insulators' volumes were typically 2% too large with Pr or Nd and 1 to 2% too small with Dy to Tm, against 0.5% too large with Y, La or Lu."], "structure": {"cell": {"a": 6.625}, "sites": [["Er", "4a", 0, 0, 0], ["Pd", "4c", 0.25, 0.25, 0.25], ["Sb", "4b", 0.5, 0.5, 0.5]], "relaxed_in": "LAK", "starting_structure": "a calculated one from the Materials Project", "before_relaxation": {"space_group": "F-43m", "cell": {"a": 6.524}, "sites": [["Er", "4a", 0, 0, 0], ["Pd", "4c", 0.25, 0.25, 0.25], ["Sb", "4b", 0.5, 0.5, 0.5]]}}, "values": {"volume_Å3_per_atom": 24.24, "density_g_per_cm3": 9.03, "formation_energy_eV_per_atom": -1.098, "band_gap_eV": 0.35, "least_direct_gap_eV": 0.99, "magnetic_order_without_4f_moments": "none"}, "notes_on_the_results": {"notes": ["Relaxed ErPdSb: space group F-43m, 3 atoms in the primitive cell, 24.24 Å³ per atom, 9.03 g/cm³", "Neighbours: Er has 4 Pd at 2.87 Å and 6 Sb at 3.31 Å. Pd has 4 Sb at 2.87 Å and 4 Er at 2.87 Å. Sb has 4 Pd at 2.87 Å and 6 Er at 3.31 Å.", "Formation energy: −1.098 eV per atom, from hcp Er (space group P6_3/mmc, with weak ferromagnetic 5d moments in LAK), fcc Pd (space group Fm-3m, ferromagnetic in LAK, unlike the real metal) and rhombohedral Sb (space group R-3m).", "Magnetism: no moments survive from a start with parallel spins. Er's 4f moment is left out, since its 4f electrons are held in the core.", "Band gap (LAK): 0.35 eV, indirect, from Γ to X. The least direct gap is 0.99 eV, at a point near k = (0.06, 0.04, 0). Here k is in the reciprocal axes of the conventional cell."]}, "run_times": {"this_calculation": ["VASP, LAK single point, 3 runs (3 atoms): from 42 s (4×4×4 k-mesh, spin-polarised, light settings) to 58 s (8×8×8 k-mesh) on 4 vCPUs (AMD EPYC), summing to 2.5 min.", "The learned potential PET-OMat, finite-difference Hessian to precondition DFT's relaxation (3 atoms): 15 s on 4 vCPUs (AMD EPYC).", "VASP, LAK relaxation (3 atoms, 5×5×5 k-mesh, 4 steps): 1.8 min on 4 vCPUs (AMD EPYC).", "VASP, LAK single point with band energies (3 atoms, 7×7×7 k-mesh, bands at 111 k-points): 3.3 min on 4 vCPUs (AMD EPYC).", "Together these used 31 vCPU-minutes."]}}